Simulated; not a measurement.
{"formula": "Te2O3F2", "space_group": "P-1", "property": "point defect", "of": {"defect": "O on F's site", "site": ["F", "2i", 0.1762, 0.4606, 0.708]}, "method": {"name": "HSE06 supercell at one k-point, with the atoms held where r²SCAN+rVV10 left them after a search in PBEsol, and corrected for its size", "program": "VASP 6.6.1, with our DFT code for the band gap and the permittivities, and pydefect 0.10.1 for the correction", "known_error": "This sort of defect wasn't checked systematically, but donors' levels deeper than 0.1 eV were 0.3 eV from measured ones on average, and anion vacancies' 0.5 eV."}, "notes": ["Charges from +1 to −1 were calculated, in a supercell of 70 atoms whose images lie 9.9 Å apart. There, at one mean-value k-point, away from Γ, VASP relaxed eleven defect structures with PBEsol, and then, with r²SCAN+rVV10, the best at each charge that the defect held. A relaxation stops, often at its first step in the second functional, once it is predicted to gain under 4 meV more in the first or 8 meV in the second, and that gain is counted. One that runs out of steps may have up to 50 meV left. The size correction (after Kumagai and Oba) uses a static permittivity of 8 to 21 by axis. Of two sites it is on the one that is lowest at a charge of −1, by 0.07 eV in PBEsol. Its other charges were started only there, and on another site its levels may differ.", "Only the nearest neighbours are listed, so longer bonds may be left out.", "The remaining notes are on the crystal's structure and ground state.", "The gap in r²SCAN+rVV10 is typically 20 to 30% too narrow, by our tests."], "caution": "Some of these results are doubtful; see the notes after them.", "values": {"host_band_gap_eV": 4.66, "stable_charges": [1, -1], "transition_levels": [{"charges": "+1/-1", "above_valence_band_eV": 1.51, "below_conduction_band_eV": 3.15}]}, "structure": {"cell": {"a": 5.073, "b": 6.225, "c": 6.821, "alpha": 98.32, "beta": 110.6, "gamma": 92.58}, "sites": [["Te", "2i", 0.1189, 0.4026, 0.2151], ["Te", "2i", 0.364, 0.0279, 0.7552], ["O", "2i", 0.0104, 0.8726, 0.7044], ["O", "2i", 0.14, 0.6838, 0.0665], ["O", "2i", 0.3874, 0.1504, 0.0699], ["F", "2i", 0.1762, 0.4606, 0.708], ["F", "2i", 0.3897, 0.8019, 0.5224]], "relaxed_in": "r²SCAN+rVV10", "starting_structure": "a calculated one from the Materials Project"}, "ground_state": {"method": "r²SCAN+rVV10", "program": "our DFT code", "energy_above_hull_meV_per_atom": 0, "magnetic_order": "none"}, "notes_on_the_results": {"notes": ["VASP then ran HSE06 on four of the defect's structures and on the perfect cell, with the atoms held. Those are the states that were stable in r²SCAN or might become so, and the hybrid hasn't tested any other charge. The valence-band top is the perfect cell's highest level, moved by r²SCAN's step from its k-point to the true top, and the gap of 4.7 eV is HSE06's by our DFT code. These values leave out spin–orbit coupling, which narrows the ground state's gap by 0.06 eV.", "As the Fermi level rises through the gap, the defect's charge goes from +1 to −1. (+1/−1) lies 1.51 eV above the valence-band top and 3.15 eV below the conduction-band bottom. It takes more than one electron at once (negative U), and there the charge 0 lies 0.48 eV higher.", "Counting from the valence-band top, the study from r²SCAN+rVV10's energies, in the same gap, has (+1/−1) at 1.43 eV.", "At a charge of −1, it has 1 Te at 1.84 Å, where F had 1 Te at 1.94 Å, and lies 0.3 Å off the site. At a charge of +1, it has 2 Te at 1.91 to 2.04 Å, where F had 1 Te at 1.94 Å, and lies 0.7 Å off the site, and one F atom has moved 1.1 Å towards the defect's site.", "HSE06 often makes so wide a gap too narrow, by a few tenths of an eV or, in the widest, by over 2 eV, so levels may lie further from one edge or both than is given, and one just inside the true gap may be missed."]}, "run_times": {"this_property": ["Our DFT code, r²SCAN single point (14 atoms, 48 k-points): 10 s on 4 vCPUs (AMD EPYC).", "Our DFT code, r²SCAN single point (14 atoms, 210 k-points): 9 s on 16 vCPUs (AMD EPYC).", "Our DFT code, r²SCAN single point with band energies, 2 runs (14 atoms): 8 s (112 k-points, bands at 4 k-points) and 11 s (48 k-points, bands at 179 k-points) on 16 vCPUs (AMD EPYC).", "Our DFT code, r²SCAN single point with band energies, 2 runs (14 atoms, 48 k-points): 11 s (bands at 15 k-points) and 12 s (bands at 38 k-points) on 4 vCPUs (AMD EPYC).", "Our DFT code, HSE06 single point with band energies (14 atoms, 36 k-points, bands at 6 k-points): 83 s on 16 vCPUs (AMD EPYC).", "Our DFT code, r²SCAN DFPT Γ-point phonons, permittivity and Born charges with their ground state (14 atoms, 48 k-points, further k-points of its own for the field's response): 34 s on 16 vCPUs (AMD EPYC).", "pydefect, finite-size charge corrections, 19 runs: 2 to 4 s each on 4 vCPUs, summing to 45 s.", "Its runs, timed or not, include those on the perfect crystal, and the semilocal search for the defect's structures."]}}